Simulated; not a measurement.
{"formula": "ScW", "space_group": "P4/nmm", "property": "plasma frequency and Fermi velocity", "method": {"name": "r²SCAN", "program": "The DFT code and BoltzTraP2 26.3.1", "known_error": "In our tests on 28 metals, its plasma frequencies missed the measured ones by 13% in the median and were mostly too high, most of all in the magnets Fe and FeSn, at 1.7 and 2.6 times the measured."}, "notes": ["BoltzTraP2 interpolated the bands from 228 irreducible k-points. The sums over the Fermi surface are at 300 K, without spin–orbit coupling. The plasma frequency is Drude's, unscreened. All electrons are taken to have one mean free path λ, which isn't calculated. Correlations that make electrons heavier are left out."], "structure": {"origin_choice": 2, "cell": {"a": 3.233, "c": 7.572}, "sites": [["Sc", "2c", 0.25, 0.25, 0.1739], ["W", "2c", 0.25, 0.25, 0.5916]], "relaxed_in": "r²SCAN", "starting_structure": "a calculated one from the Alexandria database"}, "values": {"plasma_frequency_eV": 3.57, "rms_fermi_velocity_1e5_m_per_s": 3.77, "resistivity_times_mean_free_path_1e-16_ohm_m2": 15.7, "lowest_plasma_frequency_eV": 2.25, "highest_plasma_frequency_eV": 4.07, "resistivity_times_mean_free_path_along_best_axis_1e-16_ohm_m2": 12.4, "resistivity_times_mean_free_path_along_worst_axis_1e-16_ohm_m2": 33.5}, "ground_state": {"method": "r²SCAN", "program": "dft", "energy_above_hull_meV_per_atom": 141, "magnetic_order": "none"}, "notes_on_the_results": {"notes": ["The plasma frequency is 4.07 eV in the ab plane and 2.25 along c, with a root mean square of 3.57. On their own k-mesh, these sums have 0.68 states per eV and atom at the Fermi level.", "The resistivity times λ is 12.4 × 10⁻¹⁶ Ω m² in the ab plane and 33.5 along c, with a harmonic mean of 15.7."]}, "run_times": {"this_property": ["r²SCAN single point with band energies, 3 runs (4 atoms, 576 k-points): from 6 s (bands at 105 k-points) to 28 s (bands at 320 k-points) on 4 vCPUs, summing to 54 s.", "BoltzTraP2, band interpolation and Boltzmann transport, 2 runs (4 atoms): 4 s (5 bands, 105 irreducible k-points) and 4 s (6 bands, 228 irreducible k-points) on 4 vCPUs (AMD EPYC).", "Together these used 4.1 vCPU-minutes."]}}